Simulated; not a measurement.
{"formula": "BaPd2As2", "space_group": "P2_1/m", "property": "band gap", "method": {"name": "HSE06, without phonons or spin–orbit coupling", "program": "dft", "known_error": "In our tests HSE06 closed several narrow gaps, of up to 0.3 eV, and an optical one of 0.75 eV. A zero can also be false where the real crystal has a lower symmetry."}, "caution": "The crystal's structure or ground state is in some doubt; see the notes after the results.", "values": {"band_gap_eV": 0.0}, "measured": ["Measured on BaPd2As2 (P4/mmm): band gap 0 eV (a metal, no gap)."], "structure": {"cell": {"a": 4.58, "b": 4.555, "c": 10.155, "beta": 90.2}, "sites": [["Ba", "2e", 0.2486, 0.25, 0.2485], ["Pd", "2e", 0.2522, 0.25, 0.886], ["Pd", "2e", 0.721, 0.25, 0.4988], ["As", "2e", 0.2382, 0.25, 0.6236], ["As", "2e", 0.7525, 0.25, 0.9992]], "relaxed_in": "r²SCAN", "starting_structure": "a calculated one from the Alexandria database"}, "ground_state": {"method": "r²SCAN", "program": "dft", "energy_above_hull_meV_per_atom": 16, "band_gap_eV": 0.0, "magnetic_order": "none"}, "notes_on_the_results": {"notes": ["The remaining notes are on the crystal's structure and ground state.", "The crystal lies 16 meV per atom above another structure of this formula, one from the Materials Project in space group I4/mmm."]}, "run_times": {"this_property": ["HSE06 single point with band energies (10 atoms, 72 k-points, bands at 5 k-points): 16 s on 16 vCPUs (AMD EPYC)."]}}